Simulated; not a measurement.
{"formula": "NaBH4", "space_group": "P4_2/nmc", "property": "point defect", "of": {"defect": "Na vacancy"}, "method": {"name": "r²SCAN supercell at one k-point, searched from several starting structures in PBEsol, corrected for its size, and set against HSE06's band edges", "program": "VASP 6.6.1, with our DFT code for the band edges and the permittivity, and pydefect 0.10.1 for the correction"}, "notes": ["Charges from +3 to −1 were calculated, in a supercell of 96 atoms whose images lie 10.4 Å apart. There, at one mean-value k-point, away from Γ, VASP relaxed twelve defect structures with PBEsol, and then, with r²SCAN, the best at each charge that the defect held. A relaxation stops, often at its first step in the second functional, once it is predicted to gain under 4 meV more in the first or 8 meV in the second, and that gain is counted. One that runs out of steps may have up to 50 meV left. The size correction (after Kumagai and Oba) uses a static permittivity of 4.9 to 7.6 by axis.", "The remaining notes are on the crystal's structure and ground state.", "The gap in r²SCAN is typically 20 to 30% too narrow, by our tests."], "caution": "Some of these results are doubtful; see the notes after them.", "structure": {"origin_choice": 2, "cell": {"a": 4.294, "c": 5.803}, "sites": [["Na", "2a", 0.75, 0.25, 0.75], ["B", "2b", 0.75, 0.25, 0.25], ["H", "8g", 0.25, 0.5175, 0.6295]], "relaxed_in": "r²SCAN", "starting_structure": "a calculated one from the Materials Project"}, "values": {"host_band_gap_eV": 7.62, "stable_charges": [1, -1], "further_charges_may_be_stable": true, "transition_levels": [{"charges": "+1/-1", "above_valence_band_eV": 2.7, "below_conduction_band_eV": 4.91}], "formation_energy_with_fermi_level_at_valence_band_top_eV": {"+1": 0.77, "-1": 6.17}, "formation_energy_with_fermi_level_in_mid_gap_eV": 2.37, "growth_for_these_energies": {"chemical_potentials_from_elements_at_0_K_eV": {"Na": -0.1}, "in_equilibrium_with": ["solid NaH from the Materials Project", "solid Na₂B₁₂H₁₂ from the Materials Project"]}}, "ground_state": {"method": "r²SCAN", "program": "our DFT code", "energy_above_hull_meV_per_atom": 0, "magnetic_order": "none"}, "notes_on_the_results": {"notes": ["Aligned by the mean electrostatic potential, HSE06's valence-band top lies 0.55 eV below r²SCAN's, and its conduction-band bottom 0.25 eV above r²SCAN's, whose gap is 6.82 eV with the supercell's settings. Unless it is said below, a deep level stays put while those edges move, so its depth changes by that edge's shift.", "The level (+1/−1) takes more than one electron at once (negative U), and there the charge 0 lies 0.31 eV higher with its hole self-trapped (and its self-interaction taken out).", "At a charge of −1, its 12 nearest H (at first 2.42 to 2.53 Å away) move about 0.05 Å outwards, and its 2 nearest B (at first 2.90 Å away) move about 0.1 Å outwards. At a charge of +1, one H atom nearby moves 3.1 Å towards the site, and then has 1 B at 1.18 Å, while 3 other H atoms move 1.7 to 2.5 Å towards the site, and two H have formed a bond of 0.87 Å. At a charge of +3, one H atom nearby moves 3.5 Å, into the empty site, and then has 1 H at 0.88 Å, while 4 other H atoms move 2.2 to 2.8 Å.", "By these energies the crystal can't form from H₂ at 1000 K and 1 bar (−0.71 eV for H), so the growth that needs the least of that gas is taken, whether or not it is the best.", "The following capture's numbers are only for information, and aren't settled, since one of its two states is never stable. At a charge of 0 the defect can capture an electron from the conduction-band bottom, which frees 5.22 eV. The atoms then move, by 3.7 amu^½ Å in mass-weighted distance, and give 2.72 eV to phonons, so the emission peaks at 2.50 eV. Of that relaxation, 0.56 eV is the correction for the cell's size, mostly for the ions' polarisation beyond it. The motion and its forces are only those within the cell. By the forces that set off that motion, the phonons' mean energy is 107 meV, and so the Huang–Rhys factor is 25. That makes the band 1.27 eV wide at half its height in the cold, and 1.29 eV at 300 K. The two states' parabolas cross 0.58 eV up, which is the classical barrier to capture without light. Any error in HSE06's gap passes into these energies. This capture is at the level (0/−1), 2.40 eV above the valence-band top and 5.22 eV below the conduction-band bottom. That isn't among the levels above, since the state at a charge of 0 misses being stable by 0.31 eV where it comes nearest. In that state the hole traps itself. 50% of its orbital is on one B, with 36% in all on two H nearby. The B's 4 bonds to H, of 1.22 Å, change by between −0.03 and +0.05 Å. The B moves 0.27 Å relative to those neighbours.", "At a charge of +3 at least one starting structure didn't settle, or rearranged the whole cell, and is left out.", "At a charge of +3, but for the move of the valence-band top to HSE06's, holes are bound hardly more deeply than in the perfect crystal, if at all, and may lie on the host. So that charge isn't counted. Whether a charge more positive than +1 is stable isn't known, since that turns on an energy that this method can't give.", "These numbers aren't settled, and are only for information. With the Fermi level at the valence-band top, the formation energy came out at −2.48 eV at a charge of +3 and 0.64 eV at +2. Counted from the valence-band top, the runs put the level (+3/+1) at 1.62 eV.", "With the Fermi level at the valence-band top, the formation energy is 3.78 eV at a charge of 0. By these runs that charge is never stable.", "With the Fermi level less than 1.44 eV below the conduction-band bottom its energy is below zero, so it would form until it had pushed the Fermi level back.", "Only the nearest neighbours are listed, so longer bonds may be left out. HSE06 often makes so wide a gap too narrow, by a few tenths of an eV or, in the widest, by over 2 eV, so levels may lie further from one edge or both than is given, and one just inside the true gap may be missed. The edges' error also passes into the formation energies of charged states, and of those with a shallow or localised carrier.", "The remaining notes are on the crystal's structure and ground state.", "The crystal's relaxation began in space group P-42_1c with 12 atoms in the primitive cell, and ended within 0.03 Å of the higher symmetry of space group P4_2/nmc."], "on_the_method": {"known_error": "This sort of defect wasn't checked systematically, but donors' levels deeper than 0.1 eV were 0.4 eV from measured ones on average, and anion vacancies' 0.6 eV; formation energies were 0.5 eV off for Schottky and Frenkel pairs, nearly all in halides, and a like calculation of neutral oxygen vacancies was 0.8 eV off."}}, "run_times": {"this_property": ["Our DFT code, r²SCAN single point, 2 runs (12 atoms): 4 s (96 k-points) and 6 s (360 k-points) on 4 vCPUs (Intel Xeon).", "Our DFT code, HSE06 single point with band energies (12 atoms, 54 k-points, bands at 4 k-points): 17 s on 16 vCPUs (AMD EPYC).", "Our DFT code, r²SCAN single point with band energies (12 atoms, 245 k-points, bands at 4 k-points): 5 s on 4 vCPUs (Intel Xeon).", "Our DFT code, r²SCAN DFPT Γ-point phonons, permittivity and Born charges with their ground state (12 atoms, 96 k-points, further k-points of its own for the field's response): 15 s on 16 vCPUs (AMD EPYC).", "pydefect, finite-size charge corrections, 25 runs: 2 to 3 s each on 4 vCPUs, summing to 63 s.", "Its runs, timed or not, include those on the perfect crystal, and any on an element, but not those behind its hull of competing phases."]}}